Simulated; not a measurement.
{"material": "amorphous SiO₂/largely crystalline HfO₂ with an oxide layer of 75% V and 25% Be", "family": "dipole layers between amorphous silica and largely crystalline hafnia", "design": {"dopant": "Be", "codopant": "V", "share": 75}, "added_cations_1e14_per_cm2": {"Be": 1.81, "V": 5.44}, "method": "Learned potentials made this structure. NEP89 quenched the two films, and PET-MAD relaxed them, and then, with every mass set to 25 u, melted the middle of the stack at 5000 K, held it at 3200 K for 4.5 ps, cooled it to 1400 K in 9 ps and then to 100 K, and relaxed it. r²SCAN at 500 eV (PAW, Γ point, dipole correction) then relaxed it for up to 12 steps, towards 0.12 eV/Å. Atoms tagged 0 stayed where the potentials put them, and those tagged 2 moved as one body. The undoped stacks' and crystalline oxides' values were calculated beforehand in the DFT code, with the same PAW files. A threshold shift is the vacuum step of a blank, which is the same stack with a layer of HfO₂, less this stack's.", "check_against_measurements": "This method missed its check: for six elements, differences between mean shifts were 0.32 V off, where 0.25 was allowed and predicting no change gives 0.44. That supports a large change's direction, and not its size. The other quantities are unchecked. No measured shift was compared for Be. No measured shift was compared for V.", "limits": "There is no silicon channel, gate metal or fixed charge, and the layer was put at the interface by hand. The potentials have no explicit long-range electrostatics. PET-MAD's energies favour large dipoles more than r²SCAN's do, so it probably exaggerates differences between layers. The slab's free faces can set its gap. The melt's height is fixed by an assumed volume for each oxide, which the added thickness mostly repeats.", "note": "This is one small glass. Its step scatters from glass to glass by 0.6 to 1.2 V, depending on the layer, so only the mean of many is a prediction. A state's shares are as the DFT code divides it among the atoms, and another division would give other shares.", "zero_of_the_shifts": "The blank only adds HfO₂ to HfO₂, which should shift nothing, yet its vacuum step lies 0.26 ± 0.05 V from that of the stack with no layer, for an unknown cause. So the zero of these shifts is unsure by about that much, and those from the blank were mostly more negative than the measured ones.", "threshold_shift_of_all_cells_V": {"mean": 0.0, "standard_error": 0.072, "cells": 127, "mean_from_the_stack_with_no_layer": 0.265}, "r2SCAN": {"vacuum_step_hafnia_less_silica_eV": -0.999, "slab_gap_eV": 1.894, "highest_filled_state_shares": {"O": 0.95, "Si": 0.0, "Hf": 0.04, "V": 0.01, "Be": 0.0}, "lowest_empty_state_shares": {"O": 0.27, "Si": 0.02, "Hf": 0.0, "V": 0.7, "Be": 0.01}, "threshold_shift_V": -0.396, "largest_force_left_eV_per_angstrom": 0.091, "dopants": {"Be": {"effective_coordination_number": 2.87, "oxygen_bond_angstrom": 1.543, "share_of_its_oxygens_on_Si": 0.5, "share_of_its_oxygens_on_Hf": 0.33}, "V": {"effective_coordination_number": 3.94, "oxygen_bond_angstrom": 1.723, "share_of_its_oxygens_on_Si": 0.32, "share_of_its_oxygens_on_Hf": 0.48}}, "Si_O_Si_bridges": 42, "oxygens_on_one_Si": 12, "O_O_bonds": 0}, "structure_from_the_learned_potentials": {"cell_angstrom": [10.5, 10.5, 29.0], "elements": "O O Si O Si O O O O O Si Si O O O O O O O Si O O Si O O O O O Si O O O O Si O Si O Si O O Si O O O Si O O O Si O Si Si Si Si Si O O O O O O O O O Si Si Si Si O Si O Si O O O Hf O O O O O O O Hf Hf O O O O O Hf Hf O O O O O O Hf Hf O O Hf O Hf O O Hf Hf O Hf Hf O O Hf O Hf O O Hf O O O O O O Hf O Hf O O Hf O O O Hf O Hf Hf O O Hf Hf O V O V O O O O O V O O O Be O O O O Be V V V O O O O", "tags": "1110110010000111110001001100101010111010100110110100000000110000011111112122121211122221112122111121111112211221122212222121222211221112112221121111111111111111111111111", "positions_angstrom": [[2.254, 3.573, 12.043], [10.21, 4.724, 9.296], [2.104, 0.531, 9.314], [2.556, 7.418, 8.509], [10.419, 1.394, 11.254], [10.04, 7.948, 12.944], [2.048, 0.667, 7.682], [3.734, 3.728, 5.748], [1.67, 9.516, 9.648], [0.396, 8.59, 7.464], [4.088, 7.032, 8.158], [5.14, 9.681, 6.629], [4.251, 5.845, 7.071], [9.991, 10.374, 11.651], [2.116, 2.328, 14.439], [7.486, 3.794, 12.114], [0.122, 7.369, 9.684], [0.824, 5.664, 11.486], [7.866, 5.01, 7.359], [4.957, 4.532, 6.433], [5.914, 10.472, 7.831], [8.235, 0.005, 9.092], [1.022, 4.642, 8.322], [4.654, 8.32, 7.369], [6.767, 1.742, 10.471], [6.38, 8.9, 9.97], [7.579, 8.41, 7.66], [7.849, 2.363, 8.099], [6.704, 2.394, 11.977], [9.134, 9.117, 5.587], [7.318, 1.484, 13.119], [1.551, 3.405, 7.41], [7.093, 4.385, 9.671], [1.189, 8.236, 8.812], [9.532, 10.362, 18.152], [10.187, 5.969, 10.384], [5.438, 10.431, 11.902], [7.139, 3.821, 8.179], [3.483, 5.786, 11.545], [9.204, 5.132, 5.216], [2.205, 4.903, 11.12], [6.347, 9.361, 5.554], [3.873, 10.435, 5.956], [2.225, 4.748, 9.466], [6.107, 8.99, 11.556], [7.524, 7.031, 5.473], [6.164, 5.887, 11.61], [1.123, 1.476, 10.16], [2.306, 0.413, 6.098], [3.553, 0.857, 10.047], [7.704, 5.474, 5.811], [7.001, 9.549, 8.654], [0.225, 5.644, 5.604], [2.143, 3.384, 5.868], [7.676, 8.526, 6.034], [5.615, 3.677, 7.65], [6.231, 4.824, 5.404], [2.024, 1.841, 5.365], [4.873, 6.644, 9.489], [9.253, 2.102, 10.388], [0.423, 7.21, 5.148], [0.58, 5.734, 7.198], [1.295, 9.807, 5.432], [1.266, 4.502, 5.039], [0.193, 8.676, 5.873], [4.802, 6.555, 11.104], [7.413, 5.036, 11.095], [8.048, 1.553, 9.496], [8.715, 5.986, 11.036], [2.253, 1.339, 16.94], [3.512, 9.24, 18.156], [1.28, 3.171, 13.349], [9.162, 6.852, 22.126], [0.361, 10.498, 20.209], [7.413, 9.605, 23.9], [5.666, 8.316, 23.52], [3.991, 0.254, 20.382], [2.167, 4.332, 21.936], [2.198, 5.233, 18.413], [3.917, 1.922, 23.958], [3.952, 2.96, 19.836], [9.199, 4.954, 18.136], [0.578, 2.775, 19.75], [9.169, 3.074, 23.524], [0.414, 0.488, 22.426], [5.671, 4.324, 21.939], [0.418, 1.922, 23.953], [5.165, 2.385, 15.286], [5.638, 8.046, 17.992], [4.566, 7.88, 15.11], [9.164, 8.317, 23.518], [8.992, 9.326, 19.85], [3.91, 9.606, 23.894], [7.414, 7.165, 23.946], [5.781, 3.136, 17.805], [6.05, 10.082, 15.274], [7.455, 0.26, 20.098], [7.209, 8.276, 19.984], [7.414, 5.733, 22.42], [7.556, 0.67, 14.878], [9.132, 2.228, 18.624], [3.823, 5.474, 20.369], [7.121, 1.603, 18.347], [8.474, 4.227, 15.417], [2.387, 9.644, 19.78], [3.912, 7.167, 23.946], [3.915, 4.362, 23.892], [5.501, 9.486, 19.729], [9.155, 3.899, 19.882], [0.41, 9.608, 23.89], [3.913, 5.735, 22.42], [7.264, 6.781, 18.619], [9.328, 7.614, 18.793], [7.419, 1.92, 23.961], [3.915, 0.488, 22.432], [0.416, 4.363, 23.887], [0.495, 6.389, 18.443], [5.668, 9.575, 21.941], [2.165, 6.855, 22.122], [5.669, 3.07, 23.526], [2.168, 1.602, 22.138], [4.048, 8.156, 20.317], [5.664, 6.849, 22.13], [0.264, 5.387, 20.231], [2.162, 9.578, 21.936], [9.167, 4.327, 21.936], [2.168, 3.074, 23.522], [5.668, 1.599, 22.145], [3.759, 6.897, 18.819], [0.593, 4.4, 14.073], [9.165, 1.603, 22.14], [7.416, 0.486, 22.433], [7.726, 6.553, 16.609], [5.487, 5.681, 18.537], [1.623, 7.788, 19.234], [2.164, 8.319, 23.515], [5.754, 0.159, 18.012], [5.537, 4.134, 19.825], [0.414, 5.737, 22.414], [7.419, 4.361, 23.894], [9.159, 9.578, 21.94], [2.269, 3.918, 19.904], [4.77, 9.36, 16.576], [0.415, 7.167, 23.942], [0.053, 1.2, 18.508], [4.862, 8.001, 11.827], [8.947, 5.379, 16.387], [7.481, 8.836, 12.357], [3.132, 0.582, 12.913], [3.112, 2.718, 17.07], [3.027, 0.348, 15.864], [5.034, 2.503, 12.122], [4.654, 3.349, 16.443], [7.816, 1.602, 16.529], [4.465, 4.971, 15.785], [0.13, 6.052, 16.206], [2.852, 1.046, 14.414], [2.921, 7.046, 16.904], [0.183, 2.192, 12.614], [2.005, 0.753, 18.469], [7.535, 5.488, 20.225], [0.937, 5.61, 14.855], [3.599, 6.532, 15.469], [4.171, 1.042, 11.701], [9.186, 9.264, 12.802], [7.244, 2.995, 19.917], [2.275, 6.345, 14.472], [0.619, 1.646, 16.857], [9.09, 9.981, 14.371]]}, "structure_after_r2SCAN": {"cell_angstrom": [10.5, 10.5, 29.0], "elements": "O O Si O Si O O O O O Si Si O O O O O O O Si O O Si O O O O O Si O O O O Si O Si O Si O O Si O O O Si O O O Si O Si Si Si Si Si O O O O O O O O O Si Si Si Si O Si O Si O O O Hf O O O O O O O Hf Hf O O O O O Hf Hf O O O O O O Hf Hf O O Hf O Hf O O Hf Hf O Hf Hf O O Hf O Hf O O Hf O O O O O O Hf O Hf O O Hf O O O Hf O Hf Hf O O Hf Hf O V O V O O O O O V O O O Be O O O O Be V V V O O O O", "tags": "1110110010000111110001001100101010111010100110110100000000110000011111112122121211122221112122111121111112211221122212222121222211221112112221121111111111111111111111111", "positions_angstrom": [[2.225, 3.553, 12.003], [10.211, 4.712, 9.296], [2.091, 0.526, 9.303], [2.556, 7.418, 8.509], [10.396, 1.356, 11.238], [10.034, 7.902, 12.924], [2.048, 0.667, 7.682], [3.734, 3.728, 5.748], [1.672, 9.512, 9.65], [0.396, 8.59, 7.464], [4.088, 7.032, 8.158], [5.14, 9.681, 6.629], [4.251, 5.845, 7.071], [9.982, 10.33, 11.621], [2.105, 2.302, 14.38], [7.468, 3.784, 12.103], [0.12, 7.361, 9.673], [0.824, 5.67, 11.476], [7.866, 5.01, 7.359], [4.957, 4.532, 6.433], [5.914, 10.472, 7.831], [8.231, 0.002, 9.096], [1.022, 4.642, 8.322], [4.654, 8.32, 7.369], [6.73, 1.758, 10.425], [6.382, 8.875, 9.956], [7.579, 8.41, 7.66], [7.849, 2.363, 8.099], [6.69, 2.387, 11.938], [9.134, 9.117, 5.587], [7.334, 1.434, 13.022], [1.551, 3.405, 7.41], [7.09, 4.391, 9.665], [1.189, 8.236, 8.812], [9.482, 10.38, 18.029], [10.184, 5.965, 10.377], [5.421, 10.424, 11.84], [7.139, 3.821, 8.179], [3.486, 5.764, 11.543], [9.204, 5.132, 5.216], [2.198, 4.901, 11.112], [6.347, 9.361, 5.554], [3.873, 10.435, 5.956], [2.224, 4.758, 9.46], [6.098, 8.974, 11.538], [7.524, 7.031, 5.473], [6.16, 5.883, 11.606], [1.095, 1.459, 10.14], [2.306, 0.413, 6.098], [3.551, 0.873, 9.996], [7.704, 5.474, 5.811], [7.001, 9.549, 8.654], [0.225, 5.644, 5.604], [2.143, 3.384, 5.868], [7.676, 8.526, 6.034], [5.615, 3.677, 7.65], [6.231, 4.824, 5.404], [2.024, 1.841, 5.365], [4.869, 6.634, 9.488], [9.225, 2.088, 10.402], [0.423, 7.21, 5.148], [0.58, 5.734, 7.198], [1.295, 9.807, 5.432], [1.266, 4.502, 5.039], [0.193, 8.676, 5.873], [4.797, 6.543, 11.1], [7.409, 5.033, 11.092], [8.034, 1.549, 9.488], [8.713, 5.976, 11.03], [2.222, 1.312, 16.803], [3.467, 9.18, 17.996], [1.254, 3.147, 13.308], [9.128, 6.806, 21.982], [0.332, 10.482, 20.07], [7.378, 9.558, 23.756], [5.631, 8.27, 23.376], [3.956, 0.206, 20.232], [2.132, 4.286, 21.793], [2.151, 5.177, 18.261], [3.882, 1.876, 23.815], [3.915, 2.928, 19.688], [9.072, 4.978, 17.979], [0.557, 2.721, 19.596], [9.134, 3.027, 23.38], [0.38, 0.442, 22.282], [5.636, 4.278, 21.796], [0.384, 1.876, 23.809], [5.202, 2.334, 15.148], [5.607, 8.008, 17.85], [4.526, 7.833, 14.999], [9.129, 8.27, 23.375], [8.967, 9.316, 19.704], [3.875, 9.56, 23.75], [7.379, 7.118, 23.803], [5.763, 3.114, 17.663], [6.028, 10.051, 15.136], [7.419, 0.227, 19.976], [7.189, 8.244, 19.834], [7.38, 5.687, 22.276], [7.535, 0.643, 14.792], [9.085, 2.231, 18.51], [3.778, 5.437, 20.218], [7.1, 1.572, 18.231], [8.378, 4.311, 15.232], [2.357, 9.598, 19.631], [3.877, 7.12, 23.802], [3.88, 4.315, 23.748], [5.481, 9.449, 19.596], [9.09, 3.896, 19.733], [0.376, 9.561, 23.747], [3.878, 5.689, 22.276], [7.258, 6.755, 18.482], [9.318, 7.602, 18.67], [7.384, 1.874, 23.817], [3.88, 0.442, 22.288], [0.382, 4.317, 23.744], [0.472, 6.363, 18.293], [5.634, 9.528, 21.798], [2.131, 6.808, 21.978], [5.634, 3.024, 23.383], [2.133, 1.556, 21.994], [4.021, 8.116, 20.158], [5.63, 6.802, 21.986], [0.223, 5.34, 20.068], [2.127, 9.532, 21.792], [9.132, 4.281, 21.793], [2.133, 3.028, 23.378], [5.633, 1.553, 22.001], [3.741, 6.859, 18.66], [0.547, 4.368, 14.017], [9.131, 1.557, 21.996], [7.382, 0.439, 22.289], [7.688, 6.63, 16.451], [5.474, 5.65, 18.399], [1.601, 7.739, 19.092], [2.129, 8.272, 23.372], [5.734, 0.117, 17.881], [5.496, 4.101, 19.684], [0.379, 5.691, 22.271], [7.384, 4.314, 23.751], [9.124, 9.532, 21.796], [2.238, 3.884, 19.76], [4.754, 9.324, 16.45], [0.38, 7.121, 23.798], [0.039, 1.211, 18.406], [4.848, 7.993, 11.814], [8.878, 5.43, 16.224], [7.47, 8.822, 12.341], [3.105, 0.563, 12.833], [3.137, 2.655, 16.95], [2.982, 0.299, 15.741], [5.022, 2.488, 12.092], [4.656, 3.298, 16.297], [7.776, 1.608, 16.415], [4.416, 4.923, 15.644], [0.083, 6.063, 16.077], [2.825, 1.011, 14.326], [2.859, 6.965, 16.76], [0.171, 2.146, 12.594], [1.966, 0.688, 18.313], [7.508, 5.452, 20.094], [0.889, 5.609, 14.749], [3.555, 6.481, 15.324], [4.16, 1.037, 11.649], [9.183, 9.225, 12.782], [7.191, 2.964, 19.8], [2.23, 6.316, 14.323], [0.603, 1.684, 16.751], [9.087, 9.941, 14.34]]}, "run_times": ["melt and quench of 2 cells with the learned potential PET-MAD, 64 runs (169 atoms): 3,076 to 5,686 s each on 4 vCPUs (AMD EPYC, Intel Xeon).", "r²SCAN relaxation, 127 runs (169 atoms): 107 to 1,197 s each on 16 vCPUs (AMD EPYC, Intel Xeon).", "HSE06 single point, 4 runs (169 atoms): 589 to 665 s each on 16 vCPUs (AMD EPYC)."]}